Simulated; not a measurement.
{"formula": "CaCuF6", "space_group": "P-1", "property": "dielectric response", "method": {"name": "r²SCAN finite displacements for the vibrations and the Born charges, by forces and Berry phases, and HSE06 perturbation theory for the electronic permittivity, at 0 K, in its magnetic order", "program": "dft", "known_error": "In our tests of this method on magnetic insulators in which HSE06 gave a value, most of them with a U, the electronic permittivity was typically 5% from the measured one (12 crystals, whose mean errors reached 10%), and the static one typically 7% (15, many measured at room temperature, whose mean errors reached 21%)."}, "notes": ["Perturbation theory here doesn't take r²SCAN with spin, so the electronic permittivity is HSE06's, on the same structure.", "The indices and the reflectance, at normal incidence, hold well below the gap and above the vibrations, and the polarisability is by Clausius and Mossotti's relation. A single permittivity is a mean over directions, and the single index and the reflectance follow from the mean electronic permittivity. The principal indices are listed lowest first, and the birefringence is their spread.", "Tensors have x along a and y in the plane of a and b, and a Born tensor is that of the atom at its site's listed position, with a row for each direction of the field. An element's sites are numbered in the structure's order.", "The listed frequencies are harmonic, at Γ and transverse, with each degenerate set given once. Stability away from Γ wasn't calculated.", "The remaining notes are on the crystal's structure and ground state.", "r²SCAN can choose the wrong magnetic order, or give one to a crystal that really has none."], "caution": "Some of these results are doubtful; see the notes after them.", "values": {"static_permittivity": 8.54, "electronic_permittivity": 3.25, "ionic_permittivity": 5.29, "refractive_index": 1.8, "principal_refractive_indices": [1.703, 1.747, 1.952], "birefringence": 0.249, "reflectance_below_the_gap": 0.082, "electronic_polarisability_Å3_per_formula_unit": 10.3, "static_permittivity_tensor": [[9.82, -0.81, -0.95], [-0.81, 7.84, 2.2], [-0.95, 2.2, 7.96]], "electronic_permittivity_tensor": [[3.07, 0.06, 0.13], [0.06, 3.16, 0.4], [0.13, 0.4, 3.53]], "born_charges_e": [{"site": "Ca", "mean": 2.84, "tensor": [[2.45, 0.08, -0.48], [0.05, 3.05, 0.27], [0.44, 0.03, 3.01]]}, {"site": "Cu", "mean": 2.11, "tensor": [[1.99, 0.15, -0.09], [0.16, 2.07, 0.04], [0.12, -0.03, 2.28]]}, {"site": "F1", "mean": -0.89, "tensor": [[-0.58, -0.31, 0.19], [-0.1, -1.16, 0.62], [0.1, 0.68, -0.92]]}, {"site": "F2", "mean": -0.5, "tensor": [[-0.57, 0.51, 0.36], [0.39, -0.57, -0.27], [0.12, -0.13, -0.37]]}, {"site": "F3", "mean": -1.08, "tensor": [[-1.07, -0.31, -0.27], [-0.4, -0.83, -0.51], [-0.5, -0.55, -1.35]]}], "infrared_active_frequencies_cm-1": [111, 164, 195, 202, 233, 269, 312, 327, 350, 451, 591, 674], "permittivity_that_each_adds": [2.19, 1.2, 0.24, 0.18, 0.39, 0.25, 0.03, 0.12, 0.09, 0.36, 0.17, 0.06], "other_optical_frequencies_cm-1": [101, 119, 176, 249, 280, 310, 327, 479, 561], "highest_polar_longitudinal_frequency_cm-1": 695}, "structure": {"cell": {"a": 4.408, "b": 5.043, "c": 5.298, "alpha": 96.17, "beta": 113.47, "gamma": 105.85}, "sites": [["Ca", "1a", 0, 0, 0], ["Cu", "1g", 0, 0.5, 0.5], ["F", "2i", 0.1262, 0.6838, 0.2642], ["F", "2i", 0.2224, 0.2672, 0.4718], ["F", "2i", 0.3914, 0.7631, 0.83]], "relaxed_in": "r²SCAN", "starting_structure": "a calculated one from the Alexandria database"}, "ground_state": {"method": "r²SCAN", "program": "dft", "energy_above_hull_meV_per_atom": 60, "magnetic_order": "antiferromagnetic"}, "notes_on_the_results": {"notes": ["Of the 5.29 that the ions add to the mean permittivity, 2.19 comes from the vibration at 111 cm⁻¹ (kinetic energy 73% Ca and 23% F) and 1.20 from that at 164 cm⁻¹ (56% Ca and 41% F). The polar vibrations' mean frequency, weighted by what each adds and taken over inverse squares, is 146 cm⁻¹.", "The lowest optical vibration's kinetic energy is 100% F, and the highest one's 62% F and 38% Cu.", "Where the gap without exact exchange is narrow or closed, as it is here, HSE06's electronic permittivity can be far off.", "The structure's symmetry forbids piezoelectricity.", "For comparison, the crystal was relaxed again and calculated wholly in PBEsol, with a U of 7 eV on Cu. Its volume there is the same. Its gap on the k-mesh is then 0.57 eV. That gives a mean electronic permittivity of 7.72 and a static one of 14.2, with the lowest vibration at 95 cm⁻¹. That relaxation, and any run in PBEsol with phonons or Berry phases, count in this record's times, but not in its values.", "The remaining notes are on the crystal's structure and ground state.", "The crystal's relaxation began in space group R-3 with 8 atoms in the primitive cell, and didn't keep that symmetry.", "Without a U, the gap in r²SCAN of a compound with moments on an open d shell can be several times too narrow."]}, "run_times": {"this_property": ["r²SCAN finite-difference Γ-point phonons with their ground state (16 atoms, 240 k-points, spin-polarised): 13 min on 16 vCPUs (AMD EPYC).", "r²SCAN single point with Berry-phase polarisation, 25 runs (16 atoms, 294 k-points, spin-polarised): 20 s to 1.9 min each on 16 vCPUs, summing to 23 min.", "HSE06 single point (16 atoms, 48 k-points, spin-polarised): 51 s on 16 vCPUs (Intel Xeon).", "HSE06 DFPT permittivity and Born charges with their ground state (16 atoms, 48 k-points, further k-points of its own for the field's response, spin-polarised): 16 min on 32 vCPUs (Intel Xeon).", "PBEsol+U single point, 4 runs (16 atoms, spin-polarised): from 13 s (36 k-points, light settings) to 25 s (48 k-points) on 4 vCPUs (Intel Xeon), summing to 67 s.", "PBEsol+U single point, 2 runs (16 atoms, spin-polarised): 16 s (240 k-points) and 17 s (288 k-points) on 16 vCPUs (AMD EPYC).", "PBEsol+U search for the lowest filling of the orbitals, 2 runs (16 atoms, 18 k-points, spin-polarised, light settings): 13 to 18 s each on 4 vCPUs (Intel Xeon).", "PBEsol+U relaxation (16 atoms, 100 k-points, spin-polarised, 11 steps): 33 s on 16 vCPUs (AMD EPYC).", "PBEsol+U single point with band energies, 2 runs (16 atoms, 240 k-points, spin-polarised): 16 s (bands at 44 k-points) and 32 s (bands at 305 k-points) on 16 vCPUs (AMD EPYC).", "PBEsol+U DFPT Γ-point phonons, permittivity and Born charges with their ground state (16 atoms, 240 k-points, further k-points of its own for the field's response, spin-polarised): 5.7 min on 16 vCPUs (Intel Xeon).", "Together these used 20 vCPU-hours."]}}